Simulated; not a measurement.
{"film": "amorphous Ga–Zn oxide (Ga:Zn = 1:2)", "defect": "one added H", "method": "Plane-wave PAW DFT in VASP 6.6.1, with the potentials In_d, Ga_d_GW, Zn, O and H, at 450 eV, in a periodic amorphous cell of about 72 metal atoms, made self-consistent at the one k-point (¼, ¼, ¼). Each run begins with a rough one in PBEsol, which in a charged cell gives a BRMIX warning, as it starts from neutral atoms. Every run is a single point at a structure that r²SCAN relaxed in our DFT code, in a cell that a learned potential had quenched. A defect's structure is a minimum from a search about one site. It needn't be the lowest there, nor its charge the stable one. The cell has one defect for about 100 O, and a uniform background cancels any charge. Its O are matched to the perfect film's by the least movement, which also names any vacant site, and a distance from the defect is from the nearest of that site and its H. r²SCAN and LAK are meta-GGAs, and HSE06 is a screened hybrid. A shift is a core electron's binding energy, as XPS sees it, less its element's mean in the perfect cell. An initial-state shift has no hole, and is that of the depth of r²SCAN's 1s level, for the metals too. A shift with the hole comes from the cost in total energy of taking an electron from one atom's O 1s, In 3d, Ga 2p or Zn 2p shell and out of the cell, while the valence electrons relax, without spin, and the atoms and the other core electrons are held. That cost less the 1s level's depth is set against its mean over eight O, or two atoms of that metal, drawn at random from the perfect cell, and the difference is added to the initial-state shift. A defect's cell is aligned with the perfect one on the levels of the half of the atoms that lie furthest from the defect. The atoms described are any hydroxyl's O, the nearest metal to any H on metal and, where electrons are trapped, the nearby metal or pair of metals whose spheres gain most s electrons in r²SCAN. Beside an H, those must also match the metals that hold the electrons in our DFT code. If that leaves no O or no metal, the most changed one is added, which is that within 4 Å whose 1s level the defect moves most, up or down. In, Ga and Zn count as bonded to O within 2.65, 2.35 and 2.5 Å, and to H within 2.45, 2.2 and 2.25, and H to O within 1.3.", "film's_making": "The film is modelled by 7 cubic, periodic and stoichiometric cells of 156 atoms, with no surface and no hydrogen of their own. A learned potential cooled each from a melt, at 30 K/ps from 1,900 to 700 K, at no pressure. Most compositions were cooled more slowly, but those like this one then tend to crystallise. 1 more of this film's cells was dropped for beginning to crystallise. r²SCAN relaxed the cells to zero pressure, though a cube keeps a shear stress of about 1 GPa, and aged them: it put a vacancy (neutral, and +2) or a proton at each O, or a hydride beside each metal atom, relaxed, undid that and relaxed again, and kept any form that was over 0.04 eV lower with no O–O or metal–metal bond. A wider search can still find lower ones. A sputtered or ALD film isn't made so, and its structure may differ.", "known_errors": "An initial-state shift can have the wrong sign beside a defect: in our first 450 or so defects, r²SCAN's hole added 0.4 to 1.0 eV at a hydroxyl, and took 0.3 to 1.0 eV from a metal with trapped electrons, 0.2 ± 0.1 from a hydride's metal and 0.1 ± 0.2 from an O beside a vacancy. Beside a charged defect that was alone, with no free carriers, the shifts would be roughly 0.2 eV higher for each positive charge and lower for each negative one, which can be 100% of them, and that isn't added. The few drawn atoms leave the zero of the shifts with a hole unsure by about 0.04 eV, or 8% of a shift of 0.5 eV. In five defects' cells, a cutoff of 600 eV or four k-points moved r²SCAN's shifts by at most 0.01 eV, or 2% of their mean size. Between gases, such shifts were within about 5% of those of PySCF with all electrons, though each metal had only two or three gases. No larger cell was tried, and no second code has repeated a film.", "lab_check": "Against hydroxyls' measured O 1s shifts in eight crystalline hydroxides and oxyhydroxides, r²SCAN's were 14% (0.16 eV) off on average, mostly too small, which passes our bar of 25%. LAK's and HSE06's were 12% off. In amorphous InGaZnO₄, ZnGa₂O₄ and ZnAl₂O₄, seven separations of O 1s from a metal's line, less the same in that metal's own oxide, were 92% (0.23 eV) off in r²SCAN, which misses that bar, though the sources themselves scatter by 0.1 to 0.3 eV. The shifts of metal–metal bonds in GaSe and InSe had the right sign and were 33% too small, but are too few for a test. No shift at a vacancy or a hydride was checked.", "series": "XPS shifts: added H atoms in amorphous Ga–Zn oxide (Ga:Zn = 1:2)", "cell": {"name": "cell 4, site 75", "atoms_with_no_defect": "Ga24 Zn48 O84", "side_Å": 12.56, "film's_density_g/cm³": 5.14}, "charge": "−1", "hydrogen_is": "a hydroxyl", "atoms_within_4_Å_of_the_defect_or_described_below,_by_their_numbers_in_this_cell,_xyz_in_Å": "H 156: 0.00 0.00 0.00; O 87: -0.11 -0.97 -0.07; O 153: 0.33 1.54 1.23; Ga 18: -2.01 -1.12 -0.42; O 140: 2.46 -0.30 0.18; Ga 23: 1.78 0.55 1.68; Ga 6: 1.62 -1.85 -0.55; O 124: -2.05 0.47 -1.45; Zn 42: -1.43 1.45 2.16; O 75: 1.11 -1.81 -2.45; O 91: 1.39 -0.81 2.89; Zn 35: -1.27 1.01 -3.07; O 90: 0.76 -3.51 -0.28; Zn 43: 0.95 3.36 0.93; O 123: -2.08 -2.46 -1.79; Zn 67: 1.52 2.35 -2.45; Zn 27: -3.30 1.65 -0.51; O 82: -1.51 -0.09 3.44; Zn 46: -3.49 -0.61 1.44; O 130: -3.27 1.43 1.43; Ga 10: -0.53 -2.70 -2.74; Ga 4: -0.23 -1.39 3.63; Zn 56: 3.75 0.47 -1.02; O 138: -0.64 -2.85 2.64; O 115: 2.74 0.76 -2.73; O 148: -0.37 2.76 -2.82; O 98: 1.92 3.39 -0.83", "about_this_form": ["The perfect film here is a lower form of the cell, to which the search for this defect led, though the drawn atoms are the first form's.", "Its H is bonded as at charge +1, and metals nearby trap the two further electrons. Except in Ga-rich films with no In, such forms nearly always lie over their site's form at +1 in HSE06, even with the Fermi level at the conduction edge."], "atoms": [{"line": "O 1s of atom 87", "is": "a hydroxyl's O", "neighbours_(and_how_many_O_each_metal_has)": "Ga at 1.94 Å (3 O), Ga at 1.99 Å (5 O); H at 0.974 Å", "from_the_defect_Å": 0.97, "in_the_perfect_film": "Ga at 1.80 Å (4 O), Zn at 1.90 Å (4 O), Zn at 1.96 Å (4 O)", "moved_from_there_Å": 2.84, "initial-state_shift_in_r²SCAN_eV": 0.04, "of_which_the_change_from_the_perfect_film_eV": 0.61, "shift_with_the_hole_eV": {"r²SCAN": 0.67, "LAK": 0.8, "HSE06": 0.68}}, {"line": "Ga 2p of atom 18", "is": "a metal with a share of the trapped electrons", "neighbours": "O at 1.90, 1.91 and 1.94 Å; nearest metal Zn at 2.44 Å", "from_the_defect_Å": 2.34, "in_the_perfect_film": "O at 1.80, 1.87, 1.88 and 1.92 Å; nearest metal Ga at 2.98 Å", "moved_from_there_Å": 0.68, "s_electrons_gained_in_r²SCAN": 0.13, "initial-state_shift_in_r²SCAN_eV": -0.4, "of_which_the_change_from_the_perfect_film_eV": -0.21, "shift_with_the_hole_eV": {"r²SCAN": -0.78, "LAK": -0.82, "HSE06": -0.85}}, {"line": "Zn 2p of atom 46", "is": "a metal with a share of the trapped electrons", "neighbours": "O at 2.02, 2.06 and 2.10 Å; nearest metal Ga at 2.44 Å", "from_the_defect_Å": 3.83, "in_the_perfect_film": "O at 1.90, 1.92, 2.00 and 2.05 Å; nearest metal Zn at 2.97 Å", "moved_from_there_Å": 0.31, "s_electrons_gained_in_r²SCAN": 0.06, "initial-state_shift_in_r²SCAN_eV": 0.26, "of_which_the_change_from_the_perfect_film_eV": 0.78, "shift_with_the_hole_eV": {"r²SCAN": -0.32, "LAK": -0.34, "HSE06": -0.43}}], "other_atoms_within_4_Å": {"columns": "the atom (and its neighbours), its distance from the defect in Å, its initial-state shift in r²SCAN, and the change in that from the perfect film, in eV", "rows": ["O 153 (GaZn2) 2.00 -0.15 0.26", "O 140 (Ga2Zn) 2.49 0.05 -0.31", "Ga 23 (4 O) 2.51 0.05 0.08", "Ga 6 (5 O, was 4 O) 2.52 0.04 -0.23", "O 124 (GaZn2) 2.56 -0.77 -0.53", "Zn 42 (4 O) 2.97 -0.32 0.28", "O 75 (Ga3) 3.24 0.65 -0.15", "O 91 (Ga3) 3.31 0.19 -0.14", "Zn 35 (4 O) 3.47 0.00 -0.13", "O 90 (GaZn2, was Ga2Zn) 3.60 -0.65 -0.75", "Zn 43 (4 O) 3.61 -0.19 0.10", "O 123 (Ga2Zn) 3.69 0.05 0.05", "Zn 67 (4 O) 3.72 0.57 -0.04", "Zn 27 (4 O) 3.72 -0.62 -0.16", "O 82 (Ga2Zn) 3.76 -0.04 -0.07", "O 130 (Zn4, was Zn3) 3.85 -0.54 0.15", "Ga 10 (4 O) 3.88 0.34 0.25", "Ga 4 (4 O) 3.90 -0.38 -0.17", "Zn 56 (4 O) 3.91 -0.16 -0.09", "O 138 (GaZn2) 3.94 -0.50 0.10", "O 115 (GaZn3) 3.94 0.69 -0.02", "O 148 (Zn4, was GaZn3) 3.96 0.03 0.05", "O 98 (GaZn3) 3.98 0.03 -0.15"]}, "initial-state_shifts_in_r²SCAN_of_the_cell's_83_O_other_than_a_hydroxyl's": {"mean_change_from_the_perfect_film_of_the_13_within_4_Å_eV": -0.12, "greatest_eV": {"here": 0.69, "at_the_same_sites_in_the_perfect_film": 0.8}, "number_over_+0.8_eV": {"here": 0, "at_the_same_sites_in_the_perfect_film": 1}}, "rough_addition_to_the_shifts_beside_the_defect_if_it_were_alone,_with_no_background_or_free_carriers,_as_a_point_charge_in_the_film's_calculated_static_permittivity_eV": -0.26, "mean_seconds_for_one_hole_on_16_vCPUs,_with_the_last_two_starting_from_r²SCAN's_orbitals": {"the start in PBEsol": 211, "r²SCAN": 292, "LAK": 317, "HSE06": 2290}, "run_times": ["r²SCAN ground state, with core levels and field gradients, in VASP, 2 runs (156 to 157 atoms): 558 to 624 s each on 16 vCPUs (AMD EPYC).", "single points with a core hole in r²SCAN, then LAK, then HSE06, in VASP, 3 runs (157 atoms): 2,745 to 3,524 s each on 16 vCPUs (AMD EPYC, Intel Xeon).", "LAK ground state, with core levels and field gradients, in VASP (157 atoms): 417 s on 16 vCPUs (AMD EPYC).", "HSE06 ground state, with core levels and field gradients, in VASP (157 atoms): 3,453 s on 16 vCPUs (AMD EPYC)."]}